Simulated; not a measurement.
{"formula": "Pt7ZnBi2P2", "space_group": "I4/mmm", "property": "Bader charges", "method": {"name": "r²SCAN, with Bader's analysis of the density", "program": "our DFT code", "known_error": "In our tests on over 100 crystals, our DFT code's and VASP's mean charges of an element differed by 0.01 e in the median, and by about 0.3 e at most, in perchlorates, where our DFT code's match a calculation with all the electrons."}, "notes": ["Sites are numbered by element in the order of the structure's list, and are given only where an element's atoms differ by 0.05 e or more.", "A Bader charge is not an oxidation state: in a salt it's usually smaller, and in an alloy it also counts how the atoms share the space.", "Our own script averages the atoms' charges, and gives any maximum of the density on a bond between two like atoms of a non-metal or metalloid to those atoms.", "Electrons between the atoms, as in an electride, count as an atom's unless the density has a maximum there.", "The values leave out spin–orbit coupling."], "structure": {"cell": {"a": 3.925, "c": 29.091}, "sites": [["Pt", "2a", 0, 0, 0], ["Pt", "4e", 0, 0, 0.1923], ["Pt", "8g", 0, 0.5, 0.0694], ["Zn", "2b", 0, 0, 0.5], ["Bi", "4e", 0, 0, 0.2905], ["P", "4e", 0, 0, 0.1135]], "relaxed_in": "r²SCAN", "starting_structure": "a calculated one from the Alexandria database"}, "values": {"mean_charges_e": {"Pt": -0.4, "Zn": 0.82, "Bi": 0.69, "P": 0.31}, "charges_of_unlike_sites_e": {"Pt1": -0.41, "Pt2": -0.7, "Pt3": -0.25}, "mean_basin_volumes_Å3": {"Pt": 19.6, "Zn": 10.2, "Bi": 23.6, "P": 14.8}}, "ground_state": {"method": "r²SCAN", "program": "our DFT code", "energy_above_hull_meV_per_atom": 0, "magnetic_order": "none"}, "run_times": {"this_property": ["Our DFT code, r²SCAN single point with Bader charges (12 atoms, 400 k-points): 35 s on 4 vCPUs (AMD EPYC)."]}}